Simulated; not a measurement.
{"property": "capture of carriers at a defect's level", "host": "α-Al₂O₃", "formula": "Al2O3", "space_group": "R-3c", "defect": "Ir on a site of Al", "symbol": "Ir_Al", "level": "(+1/0)", "series": ["Capture at the levels of Ir_Al in α-Al₂O₃", "Capture at the (+1/0) level of Ir_Al in α-Al₂O₃, alone and with a neighbouring defect", "Capture at the (+1/0) level of defects on a site of Al in α-Al₂O₃", "Capture at the (+1/0) level of Ir on a cation's site, in several hosts"], "method": "Every value is calculated by DFT, and not measured, in our plane-wave PAW DFT code. Each is under its method's name: the screened hybrid HSE06; DD-r²SCAN, which is r²SCAN with a share of 1/ε∞ = 0.322 of unscreened exact exchange; the middle-range hybrid HISS; or plain r²SCAN, whose gap is too narrow. The cell has 190 sites, on r²SCAN's lattice, with one mean-value k-point and smooth cutoffs centred on 510 eV (HSE06 and HISS) and 570 eV (DD-r²SCAN and r²SCAN). Each charge's start came from a search of many sites, shapes and spins in r²SCAN and HSE06. HSE06 relaxed those starts. To find two states that a downhill path joins, one charge's structure is then given the other charge and relaxed. Each method relaxed both states at those spins, and followed each along the line through the minima, with closed shells kept unpolarised. Lower electronic states were searched for at both minima's structures, and not at the other points. The points take a looser SCF tolerance than the default, which moved a test's energy by under 0.2 meV. Where the carrier leaves its orbital on the defect, the difference of the two curves is extended as a straight line. Levels have Kumagai and Oba's correction (Phys. Rev. B 89, 195205), and count from that method's own band edges. The ions beyond the cell are added, as a second vibration that a point charge displaces, to the relaxation energies, Huang–Rhys factors, light, barriers and cross-sections. Cross-sections follow Alkauskas, Yan and Van de Walle (Phys. Rev. B 90, 075202), on each method's anharmonic curves. All take HSE06's electron–phonon coupling with the bands within 26 meV of the edge, uncorrected for the cell's charge, and a point charge's Sommerfeld factor at HSE06's harmonic mean mass. That analysis is by our own code. There is no spin–orbit coupling, dispersion term, vibrational entropy or narrowing of the gap by vibrations.", "lab_check": {"result": "This kind missed most of the marks that were set before it was compared with measurements. Only its levels passed. The figures are HSE06's, mostly for Si, Ge and GaN, and no gate oxide or silicon nitride was checked.", "levels": "Passed in HSE06 and DD-r²SCAN, and missed in the other two. 55 of 57 were found, and missed by 0.13 eV on average (10% of the gap), and by up to 0.67. DD-r²SCAN's missed by 0.13, HISS's by 0.18 and r²SCAN's by 0.28. Differences within a host missed by 0.14 eV, which is 90% of their mean size, though those over 0.2 eV had the right sign in 93% of pairs. The only three in oxides (Ga₂O₃ and ZnO) were all about 0.4 eV too shallow (34 to 71% of their depth). HSE06's gaps of GaN and AlN are 8% too narrow, and the other hybrids' 5 to 16% too wide. Oxides' gaps may be further off.", "relaxation_energies": "Missed. 20 were too large by 0.17 eV on average (53% of the measured mean), as an offset and not a factor, and the other hybrids' were larger still. In GaN about 0.07 eV of that comes from how the measured ones are defined. Changes within a host were good to 28%, and those over 0.1 eV had the right sign in 96% of pairs. Ten phonon energies were 37% too low, largely as they leave out the ions beyond the cell.", "light": "Missed. All 16 energies were too low, by 0.45 eV on average (17%; DD-r²SCAN's missed by 12% and HISS's by 11%) and by up to 1.3 in ZnO, though changes over 0.2 eV within a host all had the right sign. Ten widths in GaN were within 11% on average, but their order was unreliable.", "cross_sections": "Missed badly. 30 of 44 got a value. The 16 that release under three times their relaxation energy were off by a median factor of 10, and by up to 10⁵. The other 14 were off by a median factor of about 6,000, and by up to 10¹⁰ or more, nearly all too low, as were all 7 at attractive centres.", "barriers": "Missed. The cross-sections' own had a value for only 11, which missed by 0.02 eV on average, or as much as their size. Of the 16 classical barriers on the curves, 8 were under 0.1 eV, and the rest were 0.12 to 2.3 eV. So a high barrier or a small cross-section here doesn't show that the real capture is slow."}, "known_error": "A random sample, of 69 levels of 25 defects, was repeated in HSE06 in a cell about twice as large, at one k-point. In gaps over 2 eV the levels moved by 0.3% of the gap on average, the relaxation energies by 1.5% of their mean and the barriers by 5% of theirs. In narrower gaps those were 1.3%, 7% and 27%, the last mostly in a few cases. Cross-sections typically moved under twofold, but at worst by over 10⁵ (in Ge). By the later, fuller set of those repeats, about one in nine distances between the minima, and one in seven Huang–Rhys factors, moved by 10% or more. Searching 26 crossings in all coordinates changed their barriers by about 20% of their mean, and lowered 5 by over 0.1 eV. In a small cell, VASP's HSE06 repeated 172 sums of the two relaxation energies to 0.3% of their mean in the wider gaps, and to 0.5% in the narrower. In one more it ended in another electronic state, and was 55% higher. A barrier that rests on an extended curve is rough. Searching 47 defects again, with three times the random moves, found a state that was over 0.1 eV lower at 5 of their 154 stable charges (3%), all in oxides.", "definitions": "Q is the mass-weighted distance along the straight line from the higher charge's minimum (x = 0) to the lower's (x = 1). A charge's relaxation energy is its energy at the other's structure above its own minimum. Its phonon energy is from the cell's curvature along Q about that minimum, and its Huang–Rhys factor counts the phonons in its relaxation. A barrier on the curves is the least classical energy at which the two states meet, with the carrier at its band's edge. Tunnelling or a crossing off the line can make a real activation energy far lower, and a repulsive centre's field adds to it. Marcus's is (released − λ)²/4λ, for the mean relaxation energy λ, where the two are within twofold. A capture is inverted if it releases more than the final charge's relaxation energy. Light's energies are vertical ones, between the level and that band's edge. They're given where they lie in the gap and both charges keep the carrier on the defect, and don't show that it glows. A width is at half height, for a Gaussian. It takes one vibration along the line for all those in the cell, and so is narrower than they would give wherever soft and stiff ones both take part. A cross-section is for direct capture by many phonons alone, into one final structure, and is the coefficient over √(3kT/m), with the density-of-states mass. It leaves out capture through excited or hydrogen-like states, other vibrations, Auger capture and light, so a real one can be far larger. The carrier is taken to be in its band, though many oxides trap holes by themselves. A host's atom between the sites, with an empty site beside it, has sometimes just swung aside by about 1 Å, with its bonds whole. A small v is a vacancy.", "band_gap_eV": {"HSE06": 8.11, "DD-r²SCAN": 10.15, "HISS": 9.45, "r²SCAN": 7.15}, "level_above_valence_band_eV": {"HSE06": 2.38, "DD-r²SCAN": 3.3, "HISS": 2.89, "r²SCAN": 1.77}, "distance_between_the_minima_u½Å": {"HSE06": 0.88, "DD-r²SCAN": 0.9, "HISS": 0.89, "r²SCAN": 0.87}, "longest_move_of_an_atom_Å": {"HSE06": 0.07, "DD-r²SCAN": 0.07, "HISS": 0.07, "r²SCAN": 0.07}, "part_of_each_relaxation_energy_from_ions_beyond_the_cell_eV": 0.39, "states": [{"charge": 1, "net_spin_μB": 1, "structure_in_HSE06": "One Ir lies on a 6-fold site of Al, with 6 O at 1.97 to 1.99 Å.", "relaxation_energy_eV": {"HSE06": 0.99, "DD-r²SCAN": 1.05, "HISS": 1.05, "r²SCAN": 0.94}, "phonon_energy_meV": {"HSE06": 80, "DD-r²SCAN": 83, "HISS": 84, "r²SCAN": 79}, "Huang_Rhys_factor": {"HSE06": 11.0, "DD-r²SCAN": 12.0, "HISS": 12.0, "r²SCAN": 11.0}}, {"charge": 0, "net_spin_μB": 0, "structure_in_HSE06": "One Ir lies on a 6-fold site of Al, with 6 O at 2.02 Å and 1 Al at 2.63 Å.", "relaxation_energy_eV": {"HSE06": 1.0, "DD-r²SCAN": 1.05, "HISS": 1.06, "r²SCAN": 0.96}, "phonon_energy_meV": {"HSE06": 80, "DD-r²SCAN": 82, "HISS": 83, "r²SCAN": 79}, "Huang_Rhys_factor": {"HSE06": 11.0, "DD-r²SCAN": 12.0, "HISS": 12.0, "r²SCAN": 11.0}}], "electron_capture": {"reaction": "Ir_Al(+1) + e⁻ → Ir_Al(0)", "centre": "attractive", "energy_released_eV": {"HSE06": 5.73, "DD-r²SCAN": 6.85, "HISS": 6.56, "r²SCAN": 5.38}, "barrier_on_the_curves_eV": {"HSE06": "over 2.5", "DD-r²SCAN": "over 2.5", "HISS": "over 2.5", "r²SCAN": "over 2.5"}, "Marcus's_barrier_eV": {"HSE06": "over 2.5", "DD-r²SCAN": "over 2.5", "HISS": "over 2.5", "r²SCAN": "over 2.5"}, "emitted_light_eV": {"HSE06": 4.73, "DD-r²SCAN": 5.79, "HISS": 5.5, "r²SCAN": 4.42}, "its_width_at_0_K_eV": {"HSE06": 0.71, "DD-r²SCAN": 0.73, "HISS": 0.74, "r²SCAN": 0.7}, "absorbed_light_that_frees_the_carrier_eV": {"HSE06": 6.72, "DD-r²SCAN": 7.89, "HISS": 7.61, "r²SCAN": 6.32}, "doubts_on_the_cross_section": "In HSE06 the capture releases over three times its relaxation energy, where one vibration gives far too little, and other routes usually take over. The coupling along the line is very weak, as it is where symmetry forbids it, so other vibrations, or a band just past the edge, may carry the capture. An attractive centre often captures much faster through its hydrogen-like states.", "direct_multiphonon_cross_section_at_300_K_cm²": {"HSE06": "under 1e-24", "DD-r²SCAN": "under 1e-24", "HISS": "under 1e-24", "r²SCAN": "under 1e-24"}, "in_HSE06": {"coupling_eV_per_u½Å": 0.0032, "coupling_taken_at": "Ir_Al(0)", "Sommerfeld_factor_at_300_K": 10.0}}, "hole_capture": {"reaction": "Ir_Al(0) + h⁺ → Ir_Al(+1)", "centre": "neutral", "energy_released_eV": {"HSE06": 2.38, "DD-r²SCAN": 3.3, "HISS": 2.89, "r²SCAN": 1.77}, "Marcus's_barrier_eV": {"HSE06": 0.48, "DD-r²SCAN": 1.21, "HISS": 0.8, "r²SCAN": 0.18}, "emitted_light_eV": {"HSE06": 1.39, "DD-r²SCAN": 2.26, "HISS": 1.84, "r²SCAN": 0.83}, "its_width_at_0_K_eV": {"HSE06": 0.7, "DD-r²SCAN": 0.73, "HISS": 0.73}, "absorbed_light_that_frees_the_carrier_eV": {"HSE06": 3.38, "DD-r²SCAN": 4.35, "HISS": 3.95, "r²SCAN": 2.73}, "direct_multiphonon_cross_section_at_300_K_cm²": {"HSE06": 3.2e-19, "DD-r²SCAN": 5.9e-23, "HISS": 7.3e-21, "r²SCAN": 2e-17}, "its_range_among_the_hybrids_in_decades": 3.7, "in_HSE06": {"coupling_eV_per_u½Å": 0.013, "coupling_taken_at": "Ir_Al(+1)", "Sommerfeld_factor_at_300_K": 1.0, "coefficient_at_300_K_cm³_per_s": 2.6e-12, "cross_section_cm²": {"150 K": 3.5e-19, "450 K": 4.7e-19}, "its_activation_energy_near_300_K_eV": 0.01}}, "agreement_between_methods": {"the_level_lies": {"in the gap's lower half": "HSE06, DD-r²SCAN, HISS and r²SCAN"}, "the_lower_barrier_on_the_curves_is": {"the hole's": "HSE06, DD-r²SCAN, HISS and r²SCAN"}, "the_electron's_capture_is": {"inverted": "HSE06, DD-r²SCAN, HISS and r²SCAN"}, "the_hole's_capture_is": {"inverted": "HSE06, DD-r²SCAN, HISS and r²SCAN"}, "range_of_λ_among_the_hybrids_as_percent_of_its_mean": 6}, "atoms_in_HSE06": {"orbital_that_takes_the_carrier": "By Löwdin's projections at x = 0.5 and one k-point, which can make like atoms differ, it has 71% on Ir1 (mostly d), and 0% on the half of the atoms that is furthest from the defect.", "bonds_and_near_distances_that_change_most_Å_from_+1_to_0": ["O1–Ir1 1.968 → 2.024", "O2–Ir1 1.969 → 2.024", "O3–Ir1 1.969 → 2.024", "Al2–O1 1.961 → 1.907", "Al4–O2 1.961 → 1.907", "Al3–O3 1.960 → 1.907"], "columns": "atom | place at x = 0, in Å from the defect's middle | move to x = 1, in Å | moments at x = 0 and 1, in μB | Bader charges likewise", "nearest_atoms": ["Ir1 | 0.00 0.00 0.00 | 0.00 0.00 -0.02 | 0.70 0.00 | 1.84 1.42", "O1 | 0.95 -1.45 0.94 | 0.04 -0.03 0.01 | 0.05 0.00 | -1.47 -1.54", "O2 | -1.73 -0.10 0.94 | -0.05 -0.02 0.01 | 0.05 0.00 | -1.47 -1.54", "O3 | 0.78 1.54 0.94 | 0.00 0.05 0.01 | 0.05 0.00 | -1.47 -1.54", "O4 | -0.73 1.32 -1.30 | -0.02 0.03 -0.03 | 0.03 0.00 | -1.48 -1.53", "O5 | 1.50 -0.03 -1.30 | 0.03 0.00 -0.03 | 0.03 0.00 | -1.48 -1.53", "O6 | -0.78 -1.29 -1.30 | -0.02 -0.03 -0.03 | 0.03 0.00 | -1.48 -1.53", "Al1 | 0.00 0.00 -2.72 | 0.00 0.00 0.07 | 0.01 0.00 | 2.58 2.59", "Al2 | 2.40 -1.39 2.26 | -0.01 0.00 -0.01 | 0.00 0.00 | 2.59 2.59", "Al3 | 0.00 2.77 2.26 | 0.01 -0.01 -0.01 | 0.00 0.00 | 2.59 2.59", "Al4 | -2.40 -1.38 2.26 | 0.00 0.01 -0.01 | 0.00 0.00 | 2.59 2.59"]}, "curves_in_HSE06": {"columns": "x | Q in u½Å | the cell's energy in eV above its own minimum, of Ir_Al(+1) | of Ir_Al(0). Brackets mark a point that the curve leaves out, as one charge's electrons are changing their state there or before it, and a dash one that wasn't obtained.", "points": ["-2.06 | -1.82 | 2.602 | 5.671", "-1.52 | -1.34 | 1.402 | 3.829", "-1.00 | -0.88 | 0.602 | 2.407", "-0.48 | -0.43 | 0.141 | 1.328", "0.00 | 0.00 | 0.000 | 0.603", "0.25 | 0.22 | 0.037 | 0.339", "0.50 | 0.44 | 0.149 | 0.151", "0.75 | 0.66 | 0.335 | 0.038", "1.00 | 0.88 | 0.595 | 0.000", "1.48 | 1.31 | 1.300 | 0.140", "2.00 | 1.76 | 2.346 | 0.601", "2.53 | 2.23 | (3.692) | 1.401", "3.08 | 2.72 | (4.991) | 2.599"]}, "host_crystal": {"primitive_cell_Å": ["-4.7596 0.0000 0.0000", "2.3798 -4.1219 0.0000", "-2.3798 1.3740 4.3321"], "supercell_matrix": [[-2, -3, -1], [0, 2, -1], [3, 0, -1]], "nearest_image_Å": 12.7, "means_over_directions_in_r²SCAN": {"optical_permittivity": 3.1, "static_permittivity": 10.1, "mean_longitudinal_optical_phonon_meV": 108}, "masses_of_one_band_and_valley_in_HSE06": {"electron": {"density_of_states": 0.38, "harmonic_mean": 0.38}, "hole": {"density_of_states": 2.1, "harmonic_mean": 0.9}}}, "run_times": ["HSE06 relaxation and search for lower electronic states in our DFT code, 3 runs (190 atoms): 19 to 33 s each on one H100.", "HSE06 in our DFT code: both charges' relaxations, the points of both curves, and the searches for lower electronic states (190 atoms): 161 s on one H100.", "HSE06 relaxation of the perfect supercell, and band edges in the primitive cell, in our DFT code (190 atoms): 22 s on one H200.", "HSE06 electron–phonon couplings with the band edges in our DFT code (190 atoms): 118 s on one H100.", "DD-r²SCAN in our DFT code: both charges' relaxations, the points of both curves, and the searches for lower electronic states (190 atoms): 232 s on one H100.", "DD-r²SCAN relaxation of the perfect supercell, and band edges in the primitive cell, in our DFT code (190 atoms): 15 s on one H100.", "HISS in our DFT code: both charges' relaxations, the points of both curves, and the searches for lower electronic states (190 atoms): 264 s on one H100.", "HISS relaxation of the perfect supercell, and band edges in the primitive cell, in our DFT code (190 atoms): 28 s on one H200.", "r²SCAN in our DFT code: both charges' relaxations, the points of both curves, and the searches for lower electronic states (190 atoms): 684 s on 32 vCPUs (AMD EPYC 9755).", "r²SCAN relaxation of the perfect supercell, and band edges in the primitive cell, in our DFT code (190 atoms): 20 s on 32 vCPUs (Intel Xeon)."]}